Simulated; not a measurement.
{"film": "amorphous In–Ga–Zn oxide (In:Ga:Zn = 3:2:1)", "defect": "an oxygen vacancy", "method": "Plane-wave PAW DFT in VASP 6.6.1, with the potentials In_d, Ga_d_GW, Zn, O and H, at 450 eV, in a periodic amorphous cell of about 72 metal atoms, made self-consistent at the one k-point (¼, ¼, ¼). Each run begins with a rough one in PBEsol, which in a charged cell gives a BRMIX warning, as it starts from neutral atoms. Every run is a single point at a structure that r²SCAN relaxed in our DFT code, in a cell that a learned potential had quenched. A defect's structure is a minimum from a search about one site. It needn't be the lowest there, nor its charge the stable one. The cell has one defect for about 100 O, and a uniform background cancels any charge. Its O are matched to the perfect film's by the least movement, which also names any vacant site, and a distance from the defect is from the nearest of that site and its H. The O K edge is the absorption of X-rays by one O's 1s electron, in the dipole approximation, as the mean of three polarisations. The cell is made self-consistent, without spin, with a whole 1s electron or half of one taken from that O and from the cell, in the meta-GGA r²SCAN or LAK. With that density held, the empty levels are found at four special k-points. A line's energy is its level, plus the cost in total energy of the whole hole in the same functional, plus one constant for each method, which puts crystalline ZnO's highest peak at 537.6 eV, the median of seven published spectra, which span 1.1 eV. Lines are Gaussians, 1 eV wide at half height, and there are no vibrations or excitations of a second electron. Everything is for 528 to 548 eV. The edge is where the cross-section first reaches 0.25 Mb, the mean energy is weighted by it, and a peak is a maximum that stands out by 3% of the highest. An initial-state shift is the depth of r²SCAN's 1s level with no hole, less the mean in the perfect cell. For that, the levels of the half of the atoms that lie furthest from the defect are aligned with the perfect cell's. The O is the hydroxyl's, or at a vacancy the one within 4 Å whose level the vacancy changes most, up or down. It's compared with the O at the same site of the perfect film. A film's spectrum would be the mean over all its O. The initial-state shifts aren't corrected for the charged defect's periodic images or background. In, Ga and Zn count as bonded to O within 2.65, 2.35 and 2.5 Å, and to H within 2.45, 2.2 and 2.25, and H to O within 1.3.", "film's_making": "The film is modelled by 8 cubic, periodic and stoichiometric cells of 174 atoms, with no surface and no hydrogen of their own. A learned potential cooled each from a melt, at 10 K/ps from 1,900 to 700 K, at no pressure. r²SCAN relaxed the cells to zero pressure, though a cube keeps a shear stress of about 1 GPa, and aged them: it put a vacancy (neutral, and +2) or a proton at each O, or a hydride beside each metal atom, relaxed, undid that and relaxed again, and kept any form that was over 0.04 eV lower with no O–O or metal–metal bond. A wider search can still find lower ones. A sputtered or ALD film isn't made so, and its structure may differ.", "known_errors": "At three sites in r²SCAN with a whole hole, a 3×3×3 mesh in place of the four k-points changed the cross-section by 1% on average, and moved the edge and peaks by at most 0.1 eV, though a faint peak can come or go. No larger cell was tried, and no second code has repeated a spectrum.", "lab_check": "Six measured peaks of crystalline β-Ga₂O₃, In₂O₃ and Mg(OH)₂ were compared with our nearest ones. On the scale that we had fixed beforehand, from the highest peaks of ZnO and MgO, r²SCAN's with a whole hole were 1.0 eV off on average, or 30% of the peaks' spacing, which misses our bar of 15%. That matched different peaks of MgO, so after seeing the spectra we set the scale here on ZnO alone. On it the miss is 0.5 eV (15%) with a whole hole in either functional, which is no fresh test. Half a hole does as well on the oxides, but gives no separate first peak in the hydroxide. The heights weren't checked, and we found no measured spectrum of a film like these or of a defect.", "series": "O K edges: oxygen vacancies in amorphous In–Ga–Zn oxide (In:Ga:Zn = 3:2:1)", "cell": {"name": "cell 4, site 122", "atoms_with_no_defect": "In36 Ga24 Zn12 O102", "side_Å": 13.03, "film's_density_g/cm³": 6.15}, "charge": "+2", "metals_about_the_vacant_site_in_the_perfect_film": "In3Ga", "atoms_within_4_Å_of_the_defect_or_described_below,_by_their_numbers_in_this_cell,_xyz_in_Å": "the vacant site: 0.00 0.00 0.00; In 35: -0.27 1.20 -1.92; In 12: -1.55 -1.71 -0.52; O 139: 0.69 -1.92 -1.26; Ga 46: 2.01 -1.33 -0.09; In 19: -1.59 1.15 1.51; O 149: 1.40 -1.45 1.60; O 171: -1.69 -0.22 -2.00; O 99: -1.89 2.17 -0.38; O 145: -2.95 -0.26 0.34; O 131: 2.96 0.19 -0.42; O 147: 1.07 2.56 -1.13; O 80: -0.72 0.03 2.99; O 88: -1.06 -2.77 1.12; O 91: -0.16 2.48 1.99; O 126: 2.21 1.02 2.45; O 135: 1.39 0.59 -3.31; Ga 58: -3.44 1.20 -0.82; In 14: 2.84 1.62 -1.86; Ga 47: 2.47 -0.77 2.97", "O": "atom 171", "is": "the most changed O within 4 Å", "neighbours_(and_how_many_O_each_metal_has)": "In at 2.01 Å (5 O), In at 2.11 Å (5 O), In at 2.19 Å (5 O)", "from_the_defect_Å": 2.63, "in_the_perfect_film": "Ga at 2.09 Å (5 O), In at 2.12 Å (5 O), In at 2.13 Å (6 O), In at 2.24 Å (6 O)", "moved_from_there_Å": 0.35, "initial-state_shift_in_r²SCAN_eV": 0.52, "of_which_the_change_from_the_perfect_film_eV": 0.59, "absorption_in_the_perfect_film": {"cross-section_in_Mb_at_every_0.5_eV_from_528_eV": {"r²SCAN, whole hole": "0.00 0.00 0.00 0.00 0.00 0.01 0.05 0.12 0.31 0.62 1.01 1.22 1.07 0.74 0.55 0.50 0.46 0.43 0.45 0.51 0.67 0.86 0.96 1.00 0.89 0.69 0.59 0.58 0.52 0.43 0.39 0.37 0.36 0.34 0.30 0.27 0.25 0.25 0.27 0.27 0.27", "r²SCAN, half a hole": "0.00 0.00 0.00 0.00 0.01 0.04 0.09 0.18 0.33 0.59 0.92 1.23 1.24 0.90 0.67 0.58 0.51 0.49 0.48 0.55 0.72 0.88 1.04 1.17 1.13 0.97 0.87 0.80 0.66 0.55 0.51 0.49 0.47 0.40 0.34 0.30 0.29 0.31 0.31 0.30 0.29", "LAK, whole hole": "0.00 0.00 0.00 0.00 0.00 0.02 0.06 0.15 0.36 0.68 0.99 1.12 0.97 0.68 0.52 0.49 0.45 0.43 0.45 0.49 0.63 0.81 0.91 0.95 0.86 0.68 0.59 0.56 0.51 0.42 0.38 0.37 0.35 0.33 0.30 0.27 0.25 0.25 0.27 0.26 0.26"}, "peaks_in_eV_(and_Mb)": {"r²SCAN, whole hole": "533.5 (1.22), 539.4 (1.01)", "r²SCAN, half a hole": "533.7 (1.29), 539.6 (1.18)", "LAK, whole hole": "533.5 (1.12), 539.5 (0.95)"}, "edge_eV": {"r²SCAN, whole hole": 531.87, "r²SCAN, half a hole": 531.77, "LAK, whole hole": 531.78}, "mean_energy_eV": {"r²SCAN, whole hole": 538.44, "r²SCAN, half a hole": 538.67, "LAK, whole hole": 538.44}}, "absorption_with_the_defect": {"cross-section_in_Mb_at_every_0.5_eV_from_528_eV": {"r²SCAN, whole hole": "0.00 0.00 0.00 0.01 0.08 0.27 0.32 0.33 0.54 0.85 0.95 0.76 0.65 0.64 0.56 0.46 0.46 0.46 0.47 0.53 0.63 0.70 0.69 0.68 0.71 0.63 0.55 0.54 0.53 0.50 0.43 0.35 0.33 0.34 0.35 0.33 0.28 0.27 0.29 0.33 0.34", "r²SCAN, half a hole": "0.00 0.00 0.00 0.02 0.11 0.28 0.38 0.45 0.63 0.92 0.96 0.85 0.83 0.80 0.64 0.55 0.52 0.51 0.55 0.63 0.73 0.77 0.77 0.84 0.82 0.75 0.69 0.66 0.68 0.62 0.50 0.43 0.43 0.44 0.42 0.36 0.32 0.32 0.35 0.37 0.36", "LAK, whole hole": "0.00 0.00 0.00 0.02 0.14 0.30 0.27 0.34 0.59 0.84 0.86 0.67 0.61 0.62 0.54 0.45 0.46 0.47 0.48 0.54 0.60 0.65 0.63 0.64 0.66 0.60 0.56 0.56 0.53 0.47 0.40 0.33 0.32 0.34 0.36 0.33 0.28 0.27 0.30 0.34 0.34"}, "peaks_in_eV_(and_Mb)": {"r²SCAN, whole hole": "532.8 (0.96), 538.6 (0.71), 539.9 (0.71), 544.9 (0.36)", "r²SCAN, half a hole": "532.8 (0.98), 539.7 (0.85)", "LAK, whole hole": "530.6 (0.31), 532.7 (0.89), 539.9 (0.66), 544.9 (0.36)"}, "edge_eV": {"r²SCAN, whole hole": 530.45, "r²SCAN, half a hole": 530.4, "LAK, whole hole": 530.28}, "mean_energy_eV": {"r²SCAN, whole hole": 538.29, "r²SCAN, half a hole": 538.35, "LAK, whole hole": 538.28}}, "change_from_the_perfect_film_eV": {"edge": {"r²SCAN, whole hole": -1.42, "r²SCAN, half a hole": -1.36, "LAK, whole hole": -1.49}, "mean energy": {"r²SCAN, whole hole": -0.15, "r²SCAN, half a hole": -0.32, "LAK, whole hole": -0.16}}, "run_times": ["r²SCAN ground state, with core levels and field gradients, in VASP, 2 runs (173 to 174 atoms): 548 to 653 s each on 16 vCPUs (AMD EPYC).", "r²SCAN single point with a core hole, and its absorption at that density, in VASP, 2 runs (173 to 174 atoms): 1,714 to 2,383 s each on 16 vCPUs (AMD EPYC).", "r²SCAN single point with half a core hole, and its absorption at that density, in VASP, 2 runs (173 to 174 atoms): 2,557 to 2,566 s each on 16 vCPUs (AMD EPYC).", "LAK single point with a core hole, and its absorption at that density, in VASP, 2 runs (173 to 174 atoms): 2,824 to 3,031 s each on 16 vCPUs (AMD EPYC, Intel Xeon).", "LAK ground state, with core levels and field gradients, in VASP, 2 runs (173 to 174 atoms): 762 to 793 s each on 16 vCPUs (AMD EPYC)."]}